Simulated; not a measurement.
{"formula": "BaTiO3", "space_group": "C222_1", "property": "point defect", "of": {"defect": "K on Ba's site", "site": ["Ba", "8c", 0.0146, 0.3343, 0.0966]}, "method": {"name": "HSE06 supercell at one k-point, with the atoms held where r²SCAN left them after a search in PBEsol, and corrected for its size", "program": "VASP 6.6.1, with our DFT code for the band gap and the permittivities, and pydefect 0.10.1 for the correction", "known_error": "Only two deep acceptors' levels were checked, which were 0.06 and 0.13 eV deeper than measured; it binds localised holes less deeply than our study in r²SCAN, by up to 2 eV in the widest gaps."}, "notes": ["This K has no valence electron left to give once the defect's charge is −1, so at +1 the further holes are on the host's atoms. Only the nearest neighbours are listed, so longer bonds may be left out.", "In such a compound of Ti, HSE06's gap may be too wide as well as too narrow, and the levels' depths err with it.", "The remaining notes are on the crystal's structure and ground state.", "The crystal lies 6 meV per atom above another structure of this formula, a measured one (COD 9016624) in space group R3m.", "A real form can lie above another if it is made at high pressure or temperature. DFT can also misrank two forms, as r²SCAN puts rutile above anatase, and hcp Co above bcc.", "The gap in r²SCAN is typically 20 to 30% too narrow, by our tests."], "caution": "Some of these results are doubtful; see the notes after them.", "structure": {"cell": {"a": 5.764, "b": 9.914, "c": 13.987}, "sites": [["Ba", "4b", 0, 0.0009, 0.25], ["Ba", "8c", 0.0146, 0.3343, 0.0966], ["Ti", "4a", 0.0271, 0, 0], ["Ti", "8c", 0.0237, 0.3314, 0.8461], ["O", "4b", 0, 0.5208, 0.25], ["O", "8c", 0.0004, 0.1644, 0.9196], ["O", "8c", 0.2244, 0.2557, 0.7532], ["O", "8c", 0.2473, 0.0822, 0.0806], ["O", "8c", 0.2489, 0.0844, 0.4191]], "relaxed_in": "r²SCAN", "starting_structure": "a calculated one from the Materials Project"}, "values": {"host_band_gap_eV": 3.6, "stable_charges": null, "transition_levels": [{"charges": "+1/-1", "above_valence_band_eV": null, "below_conduction_band_eV": null}]}, "ground_state": {"method": "r²SCAN", "program": "our DFT code", "energy_above_hull_meV_per_atom": 6, "magnetic_order": "none"}, "notes_on_the_results": {"notes": ["Charges from +1 to −1 were calculated, in a supercell of 90 atoms whose images lie 9.9 Å apart. There, at one mean-value k-point, away from Γ, VASP relaxed ten defect structures with PBEsol, and then, with r²SCAN, the best at each charge that the defect held. A relaxation stops, often at its first step in the second functional, once it is predicted to gain under 4 meV more in the first or 8 meV in the second, and that gain is counted. One that runs out of steps may have up to 50 meV left. The size correction (after Kumagai and Oba) uses a static permittivity taken as 29 to over 200 by axis. In our DFT code's perturbation theory with r²SCAN a polar vibration is too near zero in frequency to fix the permittivity, and that vibration is taken as real and very soft. Of two sites it is on the one that is lowest at a charge of −1, by 0.09 eV in PBEsol. Its other charges were started only there, and on another site its levels may differ.", "VASP then ran HSE06 on three of the defect's structures and on the perfect cell, with the atoms held. Those are the states that were stable in r²SCAN or might become so, and the hybrid hasn't tested any other charge. The valence-band top is the perfect cell's highest level, moved by r²SCAN's step from its k-point to the true top, and the gap of 3.6 eV is HSE06's by our DFT code.", "The study in r²SCAN has these doubts. A hole traps itself beside it by 0.76 eV, and in the perfect crystal by 0.67 eV, so the defect hardly binds it, and the energy and levels at a charge of 0 aren't counted. The hybrid ran only on its structures, so a level beside a charge of 0 isn't settled here either.", "As the Fermi level rises through the gap, the defect's charge seems to go from +1 to −1. (+1/−1) isn't settled, and came out 0.91 eV above the valence-band top and 2.69 eV below the conduction-band bottom. It takes more than one electron at once (negative U), and there the charge 0 lies 0.15 eV higher.", "Counting from the valence-band top, the study from r²SCAN's energies, in the same gap, has (+1/0) at 0.75 eV; (0/−1) at 0.75 eV. That study's energy at a charge of 0 isn't plain r²SCAN's, whose self-interaction tends to spread a carrier. The trapped hole's energy is taken from its orbital, as calculated in the same structure without that carrier. Not all of that study's levels are settled.", "At a charge of −1, it has 12 O at 2.83 to 3.05 Å and 4 Ti at 3.33 to 3.44 Å, where Ba had 12 O at 2.80 to 3.03 Å and 4 Ti at 3.37 to 3.50 Å. At a charge of +1, it has 12 O at 2.86 to 3.09 Å and 5 Ti at 3.33 to 3.48 Å, where Ba had 12 O at 2.80 to 3.03 Å and 5 Ti at 3.37 to 3.52 Å, and two O have formed a bond of 1.52 Å.", "With self-interaction taken out, the study in r²SCAN traps a hole 0.75 eV from the valence-band top, at a charge of 0. Methods can differ by half an eV or more on such a carrier, even on one structure."]}, "run_times": {"this_property": ["Our DFT code, r²SCAN single point (30 atoms, 24 k-points): 22 s on 4 vCPUs (AMD EPYC).", "Our DFT code, HSE06 single point (30 atoms, 32 k-points): 3.1 min on 16 vCPUs (AMD EPYC).", "Our DFT code, r²SCAN single point with band energies (30 atoms, 75 k-points, bands at 4 k-points): 14 s on 16 vCPUs (AMD EPYC).", "Our DFT code, r²SCAN DFPT Γ-point phonons, permittivity and Born charges with their ground state (30 atoms, 48 k-points, further k-points of its own for the field's response): 2.5 min on 16 vCPUs (AMD EPYC).", "Our DFT code, r²SCAN DFPT Γ-point phonons with their ground state (30 atoms, 192 k-points): 8.7 min on 16 vCPUs (AMD EPYC).", "pydefect, finite-size charge corrections, 20 runs: 2 to 5 s each on 4 vCPUs (Intel Xeon), summing to 55 s.", "Its runs, timed or not, include those on the perfect crystal, and the semilocal search for the defect's structures."]}}